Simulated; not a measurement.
{"formula": "LaMgRu2Ge2", "space_group": "P4mm", "property": "Mössbauer parameters", "of": {"nucleus": "99Ru"}, "method": {"name": "r²SCAN", "program": "dft", "known_error": "In our tests its isomer shifts missed 11 measured ones by 0.06 mm/s on average, of a range of 1.9."}, "notes": ["The parameters are for atoms at rest. Velocities are for the γ ray of 89.4 keV. The coupling is eQVzz, for the excited level's tabulated quadrupole moment Q of +231 mb (Stone, IAEA, INDC(NDS)-0833, 2021).", "The isomer shift is against Ru metal, from the density at the nucleus by a straight line that is fitted to the measured shifts of 11 sites. Four of those are complex ions, which we calculated in salts of our own choice. We haven't compared this nucleus's calculated couplings with measured ones."], "values": {"sites": {"Ru": {"isomer_shift_mm_per_s": -0.47, "quadrupole_coupling_mm_per_s": 0.38, "Vzz_1e21_V_per_m2": 4.85, "asymmetry": 0.29, "Vzz_axis": "along c"}}}, "structure": {"cell": {"a": 4.303, "c": 6.468}, "sites": [["La", "1a", 0, 0, 0], ["Mg", "1b", 0.5, 0.5, 0.3731], ["Ru", "2c", 0.5, 0, 0.6583], ["Ge", "1a", 0, 0, 0.4784], ["Ge", "1b", 0.5, 0.5, 0.8591]], "relaxed_in": "r²SCAN", "starting_structure": "a calculated one from the Open Quantum Materials Database"}, "ground_state": {"method": "r²SCAN", "program": "dft", "energy_above_hull_meV_per_atom": 47, "magnetic_order": "none"}, "notes_on_the_results": {"notes": ["By Löwdin's projections, Ru's d orbitals hold 7.59 electrons, and dxy + dx²−y² − (dxz + dyz)/2 − dz² is −0.21, with z along the axis of Vzz. These counts move charge from anions to cations, so they compare only between sites with like neighbours, and to about 0.03 electron. A positive imbalance makes Vzz more positive, but uneven p orbitals, which aren't counted, often outweigh it."]}, "run_times": {"this_property": ["r²SCAN single point with electric field gradients (6 atoms, 3,388 k-points): 17 s on 16 vCPUs (AMD EPYC).", "r²SCAN single point with electric field gradients (6 atoms, 1,536 k-points): 25 s on 4 vCPUs (AMD EPYC).", "r²SCAN single point (6 atoms, 720 k-points): 24 s on 4 vCPUs (AMD EPYC).", "Together these used 7.8 vCPU-minutes."]}}